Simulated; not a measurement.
{"formula": "VCr2C2", "space_group": "Cmcm", "property": "surface energy and work function", "of": {"face": "(0 0 1)", "terminations": ["VC, with Cr at 1.20 Å beneath it as cut", "Cr, with C at 0.56 Å beneath it as cut"]}, "method": {"name": "r²SCAN on a slab", "program": "dft", "known_error": "In our r²SCAN tests on four faces of Fe and Ni, work functions were 0.25 to 1.0 eV too low, and Fe's mean surface energy matched measurement; other magnets' are untested."}, "notes": ["The slab was started in the crystal's magnetic order, and no other was tried at the face.", "The surface stress is rough: in our test on one face of a metal, it went from 0.8 to 1.9 N/m with the mesh and the thickness.", "The moments are sizes, for each element's outermost atoms, however deep those lie. Each is within a sphere whose radius is about 0.4 of its atom's shortest bond, so a change in that bond at the face changes the value by that alone.", "The cut breaks 36.8 V–Cr (2.77 to 2.91 Å), 22.1 Cr–C (2.19 to 2.50 Å), 7.4 Cr–Cr (2.41 Å) and 7.4 V–C (1.97 Å) bonds per nm², for the two new faces together.", "The slab's two sides differ, so its energy and stress are their means, and any pair of numbers is in the order of the terminations.", "The slab is bare and stoichiometric. A learned potential (PET-OMat) chose its cut and starting positions, from which r²SCAN relaxed it, with its middle held. A reconstruction may have been missed, and no other thickness was tried.", "The remaining notes are on the crystal's structure and ground state.", "r²SCAN puts the magnetic metals Cr, Fe and Co too low in energy beside many of their compounds, so one that has been made can seem unstable, most of all where that element is among its competing phases.", "r²SCAN can give a metal moments that are too large, or that the real one lacks, and can choose the wrong order."], "caution": "The crystal's structure or ground state is in some doubt; see the notes after the results.", "structure": {"cell": {"a": 2.877, "b": 9.451, "c": 7.074}, "sites": [["V", "4c", 0, 0.0918, 0.25], ["Cr", "8f", 0, 0.3573, 0.0797], ["C", "4a", 0, 0, 0], ["C", "4c", 0, 0.7375, 0.25]], "relaxed_in": "r²SCAN", "starting_structure": "a calculated one from the Alexandria database", "slab": {"atoms": 40, "thickness_A": 14.1, "surface_cell": {"a": 4.94, "b": 5.75, "gamma": 73.0}}}, "values": {"mean_surface_energy_J_per_m2": 2.38, "work_function_eV": [3.5, 4.1], "mean_tensile_surface_stress_averaged_over_directions_N_per_m": 1.5, "outer_atoms_move_out_from_slab_middle_A": [{"V": -0.06, "C": -0.33}, {"Cr": -0.29}], "moment_within_spheres_of_topmost_atoms_μB": [{"Cr": 1.9}, {"Cr": 1.51}], "their_moment_within_spheres_in_the_crystal_μB": [{"Cr": 1.83}, {"Cr": 1.83}]}, "ground_state": {"method": "r²SCAN", "program": "dft", "energy_above_hull_meV_per_atom": 79, "magnetic_order": "antiferromagnetic"}, "notes_on_the_results": {"notes": ["The remaining notes are on the crystal's structure and ground state.", "In its magnetic order, a distortion shifts atoms by up to 0.02 Å, which is averaged out in the structure that is given."]}, "run_times": {"this_property": ["The learned potential PET-OMat, first guess at the structure, which DFT may not use (20 atoms): 13 s on 4 vCPUs (AMD EPYC).", "The learned potential PET-OMat, screening and relaxations of candidate slabs, 4 runs: from 78 s (at most 96 atoms, 1 face) to 5.0 min (at most 96 atoms, 8 faces) on 16 vCPUs, summing to 9.7 min.", "r²SCAN relaxation in a fixed cell, 3 runs (spin-polarised, cell with vacuum): from 3.2 min (40 atoms, 56 k-points, 6 steps) to 4.3 min (60 atoms, 42 k-points, 7 steps) on 16 vCPUs (AMD EPYC), summing to 11 min.", "r²SCAN single point, 6 runs (spin-polarised): from 79 s (20 atoms, 1,120 k-points) to 3.8 min (60 atoms, 72 k-points, cell with vacuum) on 16 vCPUs (AMD EPYC), summing to 14 min.", "Together these used 9.3 vCPU-hours.", "These runs were for 3 cuts of its faces together."]}}